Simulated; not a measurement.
{"formula": "Ag7TaS6", "space_group": "Pc", "property": "point defect", "of": {"defect": "interstitial S"}, "method": {"name": "HSE06 supercell at one k-point, with the atoms held where r²SCAN left them after a search in PBEsol, and corrected for its size", "program": "VASP 6.6.1, with our DFT code for the band gap and the permittivities, and pydefect 0.10.1 for the correction"}, "notes": ["Only its likeliest places were calculated, so a lower one may have been missed. Only the nearest neighbours are listed, so longer bonds may be left out.", "The remaining notes are on the crystal's structure and ground state.", "r²SCAN puts Cu's and Ag's filled d levels too high, so such a compound's gap is typically 0.6 to 1.1 eV too narrow, and can close."], "caution": "Some of these results are doubtful; see the notes after them.", "structure": {"cell": {"a": 7.75, "b": 7.264, "c": 13.249, "beta": 126.58}, "sites": [["Ag", "2a", 0, 0.0147, 0], ["Ag", "2a", 0.0302, 0.4277, 0.9606], ["Ag", "2a", 0.2802, 0.4695, 0.7588], ["Ag", "2a", 0.4436, 0.1406, 0.9361], ["Ag", "2a", 0.6183, 0.2134, 0.7972], ["Ag", "2a", 0.8293, 0.344, 0.5662], ["Ag", "2a", 0.9599, 0.0347, 0.1987], ["Ta", "2a", 0.5727, 0.2479, 0.2615], ["S", "2a", 0.4624, 0.2341, 0.3892], ["S", "2a", 0.4212, 0.0115, 0.1198], ["S", "2a", 0.443, 0.4931, 0.6381], ["S", "2a", 0.8188, 0.273, 0.0325], ["S", "2a", 0.9391, 0.2471, 0.3629], ["S", "2a", 1.0669, 0.2691, 0.7964]], "relaxed_in": "r²SCAN", "starting_structure": "a measured one from the Crystallography Open Database"}, "values": {"host_band_gap_eV": 1.69, "stable_charges": null, "transition_levels": null}, "ground_state": {"method": "r²SCAN", "program": "our DFT code", "energy_above_hull_meV_per_atom": 8, "magnetic_order": "none"}, "notes_on_the_results": {"notes": ["Charges from +4 to −2 were calculated, in a supercell of 56 atoms whose images lie 10.6 Å apart. There, at one mean-value k-point, away from Γ, VASP relaxed 23 defect structures with PBEsol, and then, with r²SCAN, the best at each charge that the defect held. A relaxation stops, often at its first step in the second functional, once it is predicted to gain under 4 meV more in the first or 8 meV in the second, and that gain is counted. One that runs out of steps may have up to 50 meV left. The size correction (after Kumagai and Oba) uses a static permittivity taken as 12.2 to 17.5 by axis. In our DFT code's perturbation theory with r²SCAN a polar vibration is too near zero in frequency to fix the permittivity, and that vibration is taken as real and very soft.", "VASP then ran HSE06 on five of the defect's structures and on the perfect cell, with the atoms held. Those are the states that were stable in r²SCAN or might become so, and the hybrid hasn't tested any other charge. The valence-band top is the perfect cell's highest level, moved by r²SCAN's step from its k-point to the true top, and the gap of 1.7 eV is HSE06's by our DFT code. These values leave out spin–orbit coupling, which hardly changes the ground state's gap.", "A carrier is widely spread in the hybrid. In so small a cell its exchange with itself and the size correction then make its level too deep, so that isn't settled.", "A charge of +2 isn't counted, since its last carriers are probably the band's own, which only so small a cell holds near the defect.", "As the Fermi level rises through the gap, the defect's charge seems to go from +2 to 0. (+2/0) isn't settled, and came out 0.00 eV above the valence-band top and 1.69 eV below the conduction-band bottom. It takes more than one electron at once, and there the charge +1 lies at most 0.00 eV higher (which is what a free hole adds to the charge of 0), so the size of any negative U isn't known. No negative state was found to be stable in the gap (though the crossing (0/−2) lies only 0.19 eV inside the conduction band).", "Counting from the valence-band top, the study from r²SCAN's energies, in the same gap, has no level in the gap.", "At a charge of 0, it has 1 S at 2.09 Å and 1 Ta at 2.47 Å, and one S atom has moved 1.0 Å away from it. At a charge of +2, it has 1 S at 2.05 Å and 1 Ag at 2.47 Å, and 2 Ag atoms have moved 0.9 to 1.2 Å away from it.", "At a charge of +2 a carrier has a wide orbital, which in so small a cell gains up to 0.11 eV too much by exchange with itself, so it may be bound that much less.", "At a charge of +2, 0 and −2 at least one starting structure didn't settle, or rearranged the whole cell, and is left out. That near the valence-band top, and at so high a charge, (+2/0) may not lie in the gap at all, given the error of the correction for the cell's size.", "The remaining notes are on the crystal's structure and ground state.", "The crystal's relaxation moved far from the starting structure.", "Learned potentials relaxed some other structures of this formula and put them higher, and DFT didn't calculate them, so one may still be lower."], "on_the_method": {"known_error": "This sort of defect wasn't checked systematically, but donors' levels deeper than 0.1 eV were 0.3 eV from measured ones on average, and anion vacancies' 0.5 eV."}}, "run_times": {"this_property": ["Our DFT code, r²SCAN single point (28 atoms, 18 k-points): 32 s on 4 vCPUs (AMD EPYC).", "Our DFT code, HSE06 single point with band energies (28 atoms, 24 k-points, bands at 3 k-points): 7.0 min on 32 vCPUs (AMD EPYC).", "Our DFT code, r²SCAN single point with band energies (28 atoms, 32 k-points, bands at 4 k-points): 16 s on 16 vCPUs (AMD EPYC).", "Our DFT code, r²SCAN DFPT Γ-point phonons, permittivity and Born charges with their ground state (28 atoms, 36 k-points, further k-points of its own for the field's response): 8.7 min on 16 vCPUs (AMD EPYC).", "Our DFT code, r²SCAN DFPT Γ-point phonons with their ground state (28 atoms, 150 k-points): 22 min on 16 vCPUs (AMD EPYC).", "pydefect, finite-size charge corrections, 32 runs: 2 to 4 s each on 4 vCPUs (AMD EPYC), summing to 87 s.", "Its runs, timed or not, include those on the perfect crystal, and the semilocal search for the defect's structures."]}}